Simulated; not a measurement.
{"formula": "Ni(NO3)2", "space_group": "Pa-3", "property": "Bader charges", "method": {"name": "r²SCAN+U (U = 2.4 eV on Ni), with Bader's analysis of the density", "program": "our DFT code", "known_error": "In our tests on over 100 crystals, our DFT code's and VASP's mean charges of an element differed by 0.01 e in the median, and by about 0.3 e at most, in perchlorates, where our DFT code's match a calculation with all the electrons."}, "notes": ["A Bader charge is not an oxidation state: in a salt it's usually smaller, and in an alloy it also counts how the atoms share the space.", "Our own script averages the atoms' charges, and gives any maximum of the density on a bond between two like atoms of a non-metal or metalloid to those atoms.", "The remaining notes are on the crystal's structure and ground state.", "In our tests on oxides of divalent Mn or Ni, the gap in r²SCAN with a U was mostly too narrow, by up to 1.8 eV.", "r²SCAN+U can choose the wrong magnetic order, or give one to a crystal that really has none."], "caution": "The crystal's structure or ground state is in some doubt; see the notes after the results.", "structure": {"cell": {"a": 7.409}, "sites": [["Ni", "4a", 0, 0, 0], ["N", "8c", 0.322, 0.322, 0.322], ["O", "24d", 0.0572, 0.7046, 0.3179]], "relaxed_in": "r²SCAN+U (U = 2.4 eV on Ni)", "starting_structure": "a calculated one from the Open Quantum Materials Database"}, "values": {"mean_charges_e": {"Ni": 1.44, "N": 0.93, "O": -0.55}, "mean_basin_volumes_Å3": {"Ni": 9.4, "N": 5.6, "O": 12.9}}, "ground_state": {"method": "r²SCAN+U", "program": "our DFT code", "energy_above_hull_meV_per_atom": 0, "magnetic_order": "ferromagnetic", "kind_of_order_is_decided_in_this_method": false}, "notes_on_the_results": {"notes": ["The basins leave out 3% of the cell, where the density is under 0.001 electrons per bohr³.", "The remaining notes are on the crystal's structure and ground state.", "The magnetic order is undecided, since the lowest states are too close to rank with confidence.", "The gap depends on the order: in r²SCAN+U and on the same k-points, another state, with opposed spins and no net moment, has a gap that is 0.08 eV wider."]}, "run_times": {"this_property": ["Our DFT code, r²SCAN+U single point with Bader charges (36 atoms, 128 k-points, spin-polarised): 53 s on 16 vCPUs (AMD EPYC)."]}}